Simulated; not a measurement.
{"material": "amorphous GaYO₃ on SiGe", "family": "amorphous insulators on silicon, germanium and other cubic channels", "design": {"channel": "SiGe", "host": "Ga", "guest": "Y", "share": 0.5, "nitrogen": 0}, "what": "one periodic stack of amorphous GaYO₃ and SiGe(001), with two interfaces", "formula": "Ga25Y25Ge44O91Si44", "method": "A stack is periodic, with two abrupt interfaces on SiGe(001), and has no native oxide, interlayer, hydrogen or fixed charge. The insulator has just enough extra anions to take the electrons of the faces' cut bonds. The channel is an unstrained, ordered cell of eight atoms, and not a random alloy. The insulator was melted and quenched between the faces by the learned potential PET-MAD, with every mass set to 25 u, under restraints that keep the channel whole, its back bonds free of anions, the anions apart and the film unpolarised. Then r²SCAN relaxed it for up to about eight steps at one k-point, with the channel's inner planes held, and lined up the two sides by the potentials at their atoms. The insulator's edges are medians over 6 cells of the glass alone, which PET-MAD quenched and r²SCAN relaxed. They are from PBE0 with 1/ε∞ of exact exchange, in one snapshot of PET-MAD's zero-point and 300 K vibrations. The channel's edges are HSE06's at r²SCAN's lattice, with the valence edge raised as spin–orbit coupling raises r²SCAN's. The code is our DFT code, but for the channel's lattice and spin–orbit shift and the glass's ε∞, which are VASP's.", "check_against_measurements": {"summary": "This method failed its check, against internal photoemission from one group on 12 channels and photoemission from seven groups on silicon. Between channels, a change in the insulator's conduction edge over the channel's valence edge was 0.68 eV off (root mean square), where 0.5 was allowed and predicting no change gives 0.70. A change of insulator was 0.69 eV off for electrons, against 0.64, and 0.87 for holes, against 0.92. Without silica, both were about twice as far off as predicting no change. Against internal photoemission, the conduction edges of insulators other than silica lay 0.5 eV too low on silicon, on average, and 0.5 eV too high on germanium. Barriers for holes were 0.7 eV too high on average, and Al₂O₃'s and HfO₂'s on silicon 0.9 to 2.3 eV too high. Nine of the alloy channels weren't compared, SiGe among them. The channel's gap, which the barrier for electrons subtracts, is unchecked, as are the density, the permittivity and the bonds.", "properties": {}}, "caveats": ["The potential feels no long-range field, and it sets where the ions near the interface end up, and so the interface's dipole. Melting eight pairs again in r²SCAN moved their mean barriers by up to 0.7 eV, and the standard errors leave that out.", "A stack has a gap if r²SCAN gives it over 0.3 eV at its one k-point. The others are averaged in, and the mean is unsound if they are the majority.", "By our own rule, a cell is partly crystallised if its cations' strongest Bragg peak is over half a perfect crystal's. Glassy ones have 0.15 to 0.4 of it, and some lie between.", "The hybrid's gaps of these glasses can miss those of real films by about 2 eV either way. Silica's is 9.9 eV against a measured 8.9 (Afanas'ev and Stesmans, 2000)."], "this_stack": {"electron_barrier_ev": 0.791, "hole_barrier_ev": 3.751, "r2scan_gap_at_one_k_point_ev": 0.793}, "mean_of_all_stacks": {"electron_barrier_ev": 0.997, "hole_barrier_ev": 3.546, "percent_with_a_gap": 90.0}, "partly_crystallised": false, "strongest_bragg_peak_of_the_cations": 0.303, "mean_atom_of_the_channel_faces": {"bonds_to_insulator_anions": 2.125, "bonds_to_insulator_cations": 0.0, "bonds_along_the_face": 0.0, "share_with_under_four_bonds": 0.0}, "largest_force_left_ev_angstrom": 0.118, "quench_ps": 13.8, "structure_from_learned_potential": {"lattice_angstrom": [[11.106, 0.0, 0.0], [0.0, 11.106, 0.0], [0.0, 0.0, 30.956]], "sites_fractional": [["Si", 0.0288, 0.0304, 0.4523], ["Ge", 0.2396, 0.234, 0.4389], ["Si", 0.0015, 0.4764, 0.4492], ["Ge", 0.2816, 0.7927, 0.4613], ["Si", 0.5182, 0.9876, 0.4468], ["Ge", 0.7782, 0.2763, 0.4443], ["Si", 0.5573, 0.5062, 0.4731], ["Ge", 0.7338, 0.7422, 0.4514], ["Si", 0.1207, 0.3752, 0.398], ["Ge", 0.3973, 0.1225, 0.4029], ["Si", 0.1306, 0.8851, 0.4095], ["Ge", 0.3945, 0.6182, 0.413], ["Si", 0.6193, 0.3913, 0.4083], ["Ge", 0.8946, 0.1307, 0.4028], ["Si", 0.632, 0.8723, 0.3999], ["Ge", 0.889, 0.6266, 0.4092], ["Si", 0.0048, 0.2512, 0.3551], ["Ge", 0.2531, 0.0026, 0.36], ["Si", 0.0088, 0.7552, 0.3627], ["Ge", 0.2546, 0.5118, 0.3611], ["Si", 0.5105, 0.2588, 0.36], ["Ge", 0.7553, 0.0063, 0.3594], ["Si", 0.4998, 0.7468, 0.3599], ["Ge", 0.7507, 0.5083, 0.3615], ["Si", 0.1223, 0.125, 0.3139], ["Ge", 0.3778, 0.375, 0.3139], ["Si", 0.1223, 0.625, 0.3139], ["Ge", 0.3778, 0.875, 0.3139], ["Si", 0.6223, 0.125, 0.3139], ["Ge", 0.8778, 0.375, 0.3139], ["Si", 0.6223, 0.625, 0.3139], ["Ge", 0.8778, 0.875, 0.3139], ["Si", 0.0027, 0.0, 0.2691], ["Ge", 0.2472, 0.25, 0.2691], ["Si", 0.0027, 0.5, 0.2691], ["Ge", 0.2472, 0.75, 0.2691], ["Si", 0.5027, 0.0, 0.2691], ["Ge", 0.7472, 0.25, 0.2691], ["Si", 0.5027, 0.5, 0.2691], ["Ge", 0.7472, 0.75, 0.2691], ["Si", 0.1223, 0.375, 0.2242], ["Ge", 0.3778, 0.125, 0.2242], ["Si", 0.1223, 0.875, 0.2242], ["Ge", 0.3778, 0.625, 0.2242], ["Si", 0.6223, 0.375, 0.2242], ["Ge", 0.8778, 0.125, 0.2242], ["Si", 0.6223, 0.875, 0.2242], ["Ge", 0.8778, 0.625, 0.2242], ["Si", 0.0027, 0.25, 0.1794], ["Ge", 0.2472, 0.0, 0.1794], ["Si", 0.0027, 0.75, 0.1794], ["Ge", 0.2472, 0.5, 0.1794], ["Si", 0.5027, 0.25, 0.1794], ["Ge", 0.7472, 0.0, 0.1794], ["Si", 0.5027, 0.75, 0.1794], ["Ge", 0.7472, 0.5, 0.1794], ["Si", 0.1223, 0.125, 0.1345], ["Ge", 0.3778, 0.375, 0.1345], ["Si", 0.1223, 0.625, 0.1345], ["Ge", 0.3778, 0.875, 0.1345], ["Si", 0.6223, 0.125, 0.1345], ["Ge", 0.8778, 0.375, 0.1345], ["Si", 0.6223, 0.625, 0.1345], ["Ge", 0.8778, 0.875, 0.1345], ["Si", 0.0011, 0.001, 0.0895], ["Ge", 0.254, 0.2425, 0.0892], ["Si", 0.0026, 0.5006, 0.0886], ["Ge", 0.2404, 0.7524, 0.0857], ["Si", 0.496, 0.005, 0.0884], ["Ge", 0.7415, 0.2518, 0.0878], ["Si", 0.4979, 0.5004, 0.0872], ["Ge", 0.748, 0.7485, 0.0922], ["Si", 0.1217, 0.3645, 0.0469], ["Ge", 0.3881, 0.1379, 0.0376], ["Si", 0.1062, 0.8778, 0.0397], ["Ge", 0.3713, 0.6273, 0.0399], ["Si", 0.6049, 0.3635, 0.0407], ["Ge", 0.8766, 0.1248, 0.0455], ["Si", 0.6212, 0.8717, 0.0498], ["Ge", 0.8755, 0.6309, 0.0453], ["Si", 0.0079, 0.2372, 0.0007], ["Ge", 0.2266, 0.0183, 0.996], ["Si", 0.9537, 0.7796, 0.9957], ["Ge", 0.2475, 0.4748, 0.9973], ["Si", 0.4884, 0.2934, 0.9735], ["Ge", 0.7475, 0.9915, 0.0035], ["Si", 0.5242, 0.7399, 0.002], ["Ge", 0.7287, 0.5145, 0.0037], ["Ga", 0.3469, 0.6171, 0.8617], ["O", 0.3526, 0.8945, 0.6018], ["O", 0.9439, 0.6288, 0.8632], ["O", 0.659, 0.0704, 0.9665], ["O", 0.2647, 0.8276, 0.5204], ["Y", 0.8873, 0.8043, 0.8962], ["O", 0.0829, 0.6505, 0.6745], ["O", 0.4379, 0.6011, 0.7196], ["O", 0.4073, 0.3847, 0.5934], ["O", 0.6445, 0.4377, 0.5084], ["O", 0.9434, 0.216, 0.8139], ["Ga", 0.5147, 0.2729, 0.7262], ["Ga", 0.0814, 0.5002, 0.7018], ["O", 0.7796, 0.2416, 0.6746], ["O", 0.6491, 0.2225, 0.8597], ["O", 0.1409, 0.1215, 0.471], ["O", 0.8795, 0.1964, 0.5625], ["O", 0.9365, 0.3188, 0.9664], ["Ga", 0.4071, 0.2187, 0.5965], ["O", 0.0422, 0.2179, 0.6355], ["Y", 0.5796, 0.5817, 0.9125], ["O", 0.1337, 0.4617, 0.7553], ["O", 0.4735, 0.7207, 0.8688], ["O", 0.9558, 0.6989, 0.7603], ["O", 0.7839, 0.5006, 0.9493], ["O", 0.7479, 0.2149, 0.4953], ["O", 0.7789, 0.1096, 0.7645], ["Y", 0.7648, 0.2971, 0.9215], ["O", 0.3275, 0.6548, 0.6353], ["O", 0.8108, 0.7725, 0.6314], ["Ga", 0.203, 0.8956, 0.5703], ["Y", 0.7834, 0.0353, 0.5262], ["O", 0.1529, 0.4132, 0.8443], ["O", 0.7417, 0.6076, 0.7046], ["Y", 0.0653, 0.0796, 0.7867], ["O", 0.9901, 0.7059, 0.9523], ["O", 0.8946, 0.979, 0.5903], ["O", 0.4377, 0.1935, 0.938], ["O", 0.3686, 0.1168, 0.5501], ["O", 0.5854, 0.3704, 0.9452], ["O", 0.8359, 0.8915, 0.8328], ["Ga", 0.7046, 0.9081, 0.6346], ["O", 0.1911, 0.946, 0.8096], ["O", 0.6204, 0.324, 0.7694], ["O", 0.7479, 0.9975, 0.6826], ["Y", 0.4095, 0.007, 0.6611], ["Ga", 0.6874, 0.7548, 0.5524], ["O", 0.4585, 0.8009, 0.7737], ["Ga", 0.2174, 0.1682, 0.5303], ["O", 0.7345, 0.6757, 0.7946], ["O", 0.1558, 0.3034, 0.5588], ["O", 0.5128, 0.1024, 0.7169], ["Ga", 0.79, 0.5731, 0.8415], ["O", 0.4104, 0.8999, 0.4668], ["Ga", 0.5824, 0.3506, 0.8274], ["O", 0.0905, 0.1293, 0.9742], ["O", 0.1244, 0.2054, 0.8859], ["Ga", 0.6493, 0.0285, 0.7431], ["O", 0.3102, 0.167, 0.6431], ["O", 0.2041, 0.6997, 0.8626], ["Y", 0.4936, 0.9951, 0.9321], ["O", 0.2276, 0.169, 0.7662], ["Ga", 0.6467, 0.2645, 0.6385], ["O", 0.9013, 0.3895, 0.8819], ["Y", 0.8132, 0.3673, 0.5413], ["Y", 0.771, 0.5654, 0.6352], ["O", 0.134, 0.0473, 0.5637], ["Y", 0.4606, 0.9315, 0.5394], ["O", 0.9958, 0.1653, 0.7217], ["O", 0.4937, 0.8106, 0.9587], ["O", 0.9607, 0.9348, 0.7519], ["O", 0.5614, 0.5995, 0.6357], ["O", 0.6938, 0.8678, 0.7541], ["Ga", 0.9123, 0.3135, 0.6537], ["O", 0.6233, 0.9843, 0.8762], ["Y", 0.2816, 0.3598, 0.7883], ["Ga", 0.9961, 0.1128, 0.5901], ["O", 0.719, 0.7014, 0.8822], ["O", 0.7525, 0.8182, 0.5027], ["O", 0.2844, 0.2884, 0.4902], ["Y", 0.9814, 0.5125, 0.9287], ["Y", 0.5888, 0.7244, 0.7168], ["O", 0.8705, 0.1309, 0.9021], ["Ga", 0.4629, 0.7388, 0.6185], ["O", 0.2805, 0.9653, 0.9462], ["O", 0.3972, 0.4972, 0.8975], ["Y", 0.2472, 0.4617, 0.5234], ["O", 0.386, 0.0177, 0.8649], ["Ga", 0.5122, 0.115, 0.8479], ["O", 0.5489, 0.1437, 0.6173], ["Ga", 0.0278, 0.0968, 0.9155], ["Y", 0.8406, 0.2948, 0.7528], ["Y", 0.1079, 0.8195, 0.7186], ["O", 0.9292, 0.4265, 0.6998], ["O", 0.6589, 0.9164, 0.5762], ["O", 0.5562, 0.3532, 0.6768], ["O", 0.551, 0.0325, 0.7967], ["Y", 0.5488, 0.5091, 0.567], ["O", 0.0443, 0.9405, 0.8978], ["Y", 0.6046, 0.8204, 0.8314], ["Ga", 0.1026, 0.3875, 0.6062], ["O", 0.3577, 0.3334, 0.7225], ["Ga", 0.1676, 0.6538, 0.622], ["O", 0.7406, 0.6057, 0.5667], ["O", 0.2035, 0.7106, 0.763], ["O", 0.8513, 0.8759, 0.9755], ["O", 0.6136, 0.6277, 0.9862], ["Ga", 0.9025, 0.0311, 0.7039], ["O", 0.1572, 0.534, 0.5827], ["O", 0.6894, 0.3851, 0.5996], ["O", 0.9445, 0.9904, 0.4909], ["O", 0.6563, 0.4743, 0.8566], ["O", 0.0085, 0.9376, 0.6694], ["Ga", 0.847, 0.8262, 0.7779], ["O", 0.1773, 0.4085, 0.6624], ["O", 0.5163, 0.7306, 0.5604], ["Y", 0.095, 0.6005, 0.8107], ["O", 0.4269, 0.2785, 0.8362], ["O", 0.3493, 0.5454, 0.8068], ["O", 0.5877, 0.02, 0.4916], ["Ga", 0.3594, 0.6665, 0.7659], ["Ga", 0.0225, 0.3103, 0.8543], ["O", 0.8937, 0.3888, 0.4696], ["O", 0.859, 0.4687, 0.7922], ["O", 0.2738, 0.9533, 0.71], ["Ga", 0.954, 0.8549, 0.6221], ["Y", 0.2948, 0.3328, 0.9044], ["O", 0.3601, 0.3697, 0.9772], ["O", 0.4342, 0.5149, 0.5035], ["Y", 0.3993, 0.4749, 0.6665], ["O", 0.5501, 0.8468, 0.6578], ["O", 0.9331, 0.4269, 0.609], ["Y", 0.1889, 0.2167, 0.694], ["Y", 0.7808, 0.0823, 0.8408], ["O", 0.6134, 0.6433, 0.4685], ["O", 0.1692, 0.4657, 0.9464], ["Y", 0.2283, 0.8954, 0.8772], ["Ga", 0.83, 0.5871, 0.7525], ["O", 0.0956, 0.5208, 0.485], ["Y", 0.3551, 0.9889, 0.7749], ["O", 0.0975, 0.7936, 0.5989]]}, "structure_after_r2scan": {"lattice_angstrom": [[11.106, 0.0, 0.0], [0.0, 11.106, 0.0], [0.0, 0.0, 30.956]], "sites_fractional": [["Si", 0.0278, 0.0262, 0.4513], ["Ge", 0.2381, 0.2306, 0.4389], ["Si", 0.0016, 0.4729, 0.4483], ["Ge", 0.2843, 0.7901, 0.4605], ["Si", 0.5178, 0.9854, 0.4461], ["Ge", 0.7812, 0.2723, 0.4443], ["Si", 0.56, 0.4995, 0.4725], ["Ge", 0.7314, 0.738, 0.4503], ["Si", 0.1215, 0.3718, 0.3977], ["Ge", 0.3973, 0.1227, 0.4034], ["Si", 0.1323, 0.8811, 0.4097], ["Ge", 0.395, 0.6113, 0.4138], ["Si", 0.6238, 0.385, 0.409], ["Ge", 0.8946, 0.1284, 0.4024], ["Si", 0.6308, 0.8689, 0.3994], ["Ge", 0.8896, 0.6258, 0.4097], ["Si", 0.0038, 0.25, 0.3546], ["Ge", 0.2528, 0.0016, 0.3601], ["Si", 0.0082, 0.7542, 0.3623], ["Ge", 0.2539, 0.5109, 0.3605], ["Si", 0.5099, 0.2582, 0.3598], ["Ge", 0.7539, 0.0042, 0.3589], ["Si", 0.4961, 0.745, 0.3597], ["Ge", 0.751, 0.5067, 0.3616], ["Si", 0.1223, 0.125, 0.3139], ["Ge", 0.3778, 0.375, 0.3139], ["Si", 0.1223, 0.625, 0.3139], ["Ge", 0.3778, 0.875, 0.3139], ["Si", 0.6223, 0.125, 0.3139], ["Ge", 0.8778, 0.375, 0.3139], ["Si", 0.6223, 0.625, 0.3139], ["Ge", 0.8778, 0.875, 0.3139], ["Si", 0.0027, 0.0, 0.2691], ["Ge", 0.2472, 0.25, 0.2691], ["Si", 0.0027, 0.5, 0.2691], ["Ge", 0.2472, 0.75, 0.2691], ["Si", 0.5027, 0.0, 0.2691], ["Ge", 0.7472, 0.25, 0.2691], ["Si", 0.5027, 0.5, 0.2691], ["Ge", 0.7472, 0.75, 0.2691], ["Si", 0.1223, 0.375, 0.2242], ["Ge", 0.3778, 0.125, 0.2242], ["Si", 0.1223, 0.875, 0.2242], ["Ge", 0.3778, 0.625, 0.2242], ["Si", 0.6223, 0.375, 0.2242], ["Ge", 0.8778, 0.125, 0.2242], ["Si", 0.6223, 0.875, 0.2242], ["Ge", 0.8778, 0.625, 0.2242], ["Si", 0.0027, 0.25, 0.1794], ["Ge", 0.2472, 0.0, 0.1794], ["Si", 0.0027, 0.75, 0.1794], ["Ge", 0.2472, 0.5, 0.1794], ["Si", 0.5027, 0.25, 0.1794], ["Ge", 0.7472, 0.0, 0.1794], ["Si", 0.5027, 0.75, 0.1794], ["Ge", 0.7472, 0.5, 0.1794], ["Si", 0.1223, 0.125, 0.1345], ["Ge", 0.3778, 0.375, 0.1345], ["Si", 0.1223, 0.625, 0.1345], ["Ge", 0.3778, 0.875, 0.1345], ["Si", 0.6223, 0.125, 0.1345], ["Ge", 0.8778, 0.375, 0.1345], ["Si", 0.6223, 0.625, 0.1345], ["Ge", 0.8778, 0.875, 0.1345], ["Si", 0.0009, 0.0001, 0.0896], ["Ge", 0.2554, 0.2418, 0.0893], ["Si", 0.0027, 0.5, 0.089], ["Ge", 0.2407, 0.7517, 0.0862], ["Si", 0.4963, 0.0037, 0.0884], ["Ge", 0.7412, 0.2519, 0.0882], ["Si", 0.4971, 0.5008, 0.087], ["Ge", 0.7484, 0.7483, 0.0923], ["Si", 0.1217, 0.3635, 0.0476], ["Ge", 0.3903, 0.1367, 0.0364], ["Si", 0.1063, 0.8752, 0.0397], ["Ge", 0.3707, 0.6281, 0.0393], ["Si", 0.6071, 0.3651, 0.0404], ["Ge", 0.8753, 0.1235, 0.0458], ["Si", 0.6216, 0.8709, 0.0494], ["Ge", 0.8766, 0.6299, 0.0451], ["Si", 0.0088, 0.2356, 0.0019], ["Ge", 0.2283, 0.0154, 0.9975], ["Si", 0.9552, 0.7773, 0.9962], ["Ge", 0.2478, 0.4723, 0.9983], ["Si", 0.4883, 0.2907, 0.9752], ["Ge", 0.7487, 0.9894, 0.0031], ["Si", 0.5248, 0.739, 0.0018], ["Ge", 0.7294, 0.5153, 0.0038], ["Ga", 0.3489, 0.6126, 0.862], ["O", 0.3543, 0.8899, 0.602], ["O", 0.9465, 0.6242, 0.863], ["O", 0.6658, 0.071, 0.9647], ["O", 0.2679, 0.8269, 0.5203], ["Y", 0.8896, 0.8, 0.8967], ["O", 0.0865, 0.6438, 0.6741], ["O", 0.4392, 0.5961, 0.7195], ["O", 0.4081, 0.3789, 0.594], ["O", 0.6492, 0.4343, 0.5086], ["O", 0.9457, 0.2109, 0.8144], ["Ga", 0.5166, 0.2674, 0.7262], ["Ga", 0.0842, 0.494, 0.7017], ["O", 0.78, 0.2382, 0.6744], ["O", 0.6513, 0.2174, 0.8597], ["O", 0.1402, 0.1174, 0.4701], ["O", 0.8783, 0.1902, 0.5636], ["O", 0.9375, 0.3155, 0.9667], ["Ga", 0.4067, 0.213, 0.5969], ["O", 0.0431, 0.213, 0.6355], ["Y", 0.5824, 0.5747, 0.9124], ["O", 0.1368, 0.458, 0.7553], ["O", 0.4777, 0.7131, 0.8688], ["O", 0.9577, 0.6934, 0.7602], ["O", 0.7839, 0.4973, 0.9492], ["O", 0.7523, 0.2097, 0.4954], ["O", 0.7804, 0.1042, 0.7664], ["Y", 0.7651, 0.2902, 0.9237], ["O", 0.33, 0.6487, 0.6347], ["O", 0.8155, 0.7659, 0.6333], ["Ga", 0.2047, 0.8916, 0.5703], ["Y", 0.7845, 0.0296, 0.5259], ["O", 0.1514, 0.4089, 0.8442], ["O", 0.7423, 0.5995, 0.7049], ["Y", 0.0626, 0.0716, 0.7865], ["O", 0.991, 0.7031, 0.9524], ["O", 0.897, 0.9715, 0.5894], ["O", 0.4391, 0.1933, 0.9378], ["O", 0.3679, 0.1125, 0.5501], ["O", 0.5865, 0.367, 0.9462], ["O", 0.8414, 0.8885, 0.8325], ["Ga", 0.7073, 0.8999, 0.6349], ["O", 0.1901, 0.9433, 0.8114], ["O", 0.6244, 0.3187, 0.7687], ["O", 0.7517, 0.9929, 0.6817], ["Y", 0.4118, 0.0009, 0.6617], ["Ga", 0.6851, 0.7501, 0.5511], ["O", 0.461, 0.7935, 0.7743], ["Ga", 0.2167, 0.1641, 0.5301], ["O", 0.7373, 0.6717, 0.7946], ["O", 0.1553, 0.299, 0.5584], ["O", 0.5172, 0.0971, 0.7164], ["Ga", 0.793, 0.5674, 0.8416], ["O", 0.4098, 0.8996, 0.4664], ["Ga", 0.5859, 0.3445, 0.8269], ["O", 0.0916, 0.1283, 0.9754], ["O", 0.1255, 0.2043, 0.8876], ["Ga", 0.6505, 0.0242, 0.7446], ["O", 0.3118, 0.1601, 0.6438], ["O", 0.207, 0.6967, 0.8628], ["Y", 0.4949, 0.9953, 0.9331], ["O", 0.2251, 0.1625, 0.7661], ["Ga", 0.6474, 0.2589, 0.6383], ["O", 0.8999, 0.3849, 0.8825], ["Y", 0.8152, 0.3613, 0.5409], ["Y", 0.7705, 0.5594, 0.6349], ["O", 0.1344, 0.0427, 0.5637], ["Y", 0.4599, 0.9285, 0.5388], ["O", 0.9956, 0.1583, 0.7215], ["O", 0.4933, 0.8109, 0.9585], ["O", 0.9616, 0.927, 0.7502], ["O", 0.5624, 0.5936, 0.6354], ["O", 0.6955, 0.863, 0.7538], ["Ga", 0.9131, 0.3084, 0.6535], ["O", 0.6249, 0.9803, 0.876], ["Y", 0.2813, 0.3524, 0.7891], ["Ga", 0.9963, 0.1068, 0.5903], ["O", 0.7222, 0.6963, 0.882], ["O", 0.7515, 0.8137, 0.5018], ["O", 0.2832, 0.2843, 0.4903], ["Y", 0.981, 0.5087, 0.9294], ["Y", 0.5913, 0.718, 0.7173], ["O", 0.8738, 0.127, 0.9029], ["Ga", 0.4645, 0.7341, 0.6181], ["O", 0.2807, 0.9675, 0.9466], ["O", 0.399, 0.4912, 0.8971], ["Y", 0.2476, 0.4582, 0.5226], ["O", 0.3881, 0.0124, 0.8654], ["Ga", 0.5139, 0.1095, 0.8477], ["O", 0.5494, 0.1385, 0.6169], ["Ga", 0.0307, 0.0939, 0.9171], ["Y", 0.8416, 0.2887, 0.7531], ["Y", 0.1096, 0.8121, 0.7176], ["O", 0.9334, 0.4183, 0.7], ["O", 0.6612, 0.9093, 0.5765], ["O", 0.5563, 0.3471, 0.6764], ["O", 0.5485, 0.0253, 0.7964], ["Y", 0.5501, 0.5024, 0.5667], ["O", 0.0454, 0.9379, 0.8985], ["Y", 0.6063, 0.8152, 0.832], ["Ga", 0.1039, 0.3821, 0.6061], ["O", 0.3594, 0.3277, 0.7233], ["Ga", 0.1704, 0.6482, 0.6215], ["O", 0.7395, 0.6033, 0.5673], ["O", 0.2058, 0.7089, 0.7634], ["O", 0.8537, 0.8738, 0.9756], ["O", 0.6137, 0.6268, 0.9853], ["Ga", 0.906, 0.024, 0.7023], ["O", 0.1586, 0.5282, 0.5825], ["O", 0.6901, 0.3796, 0.5993], ["O", 0.9453, 0.9864, 0.4906], ["O", 0.6566, 0.4705, 0.8554], ["O", 0.0147, 0.9348, 0.6678], ["Ga", 0.8488, 0.821, 0.7778], ["O", 0.1804, 0.4024, 0.6624], ["O", 0.515, 0.7259, 0.5598], ["Y", 0.0994, 0.5956, 0.8111], ["O", 0.4309, 0.2718, 0.8343], ["O", 0.346, 0.5403, 0.807], ["O", 0.5874, 0.0173, 0.4911], ["Ga", 0.3607, 0.6605, 0.7659], ["Ga", 0.0222, 0.3056, 0.8554], ["O", 0.8943, 0.3853, 0.4691], ["O", 0.86, 0.4625, 0.7919], ["O", 0.2765, 0.9455, 0.7104], ["Ga", 0.9566, 0.8488, 0.6216], ["Y", 0.2948, 0.33, 0.9064], ["O", 0.3599, 0.3682, 0.9776], ["O", 0.4369, 0.5057, 0.5034], ["Y", 0.4006, 0.4692, 0.6664], ["O", 0.5523, 0.8402, 0.6578], ["O", 0.9344, 0.4225, 0.6093], ["Y", 0.1896, 0.211, 0.6943], ["Y", 0.7848, 0.0783, 0.8421], ["O", 0.6136, 0.6378, 0.4682], ["O", 0.1694, 0.4644, 0.947], ["Y", 0.2293, 0.8923, 0.8788], ["Ga", 0.8319, 0.5816, 0.7526], ["O", 0.0945, 0.5152, 0.4849], ["Y", 0.3533, 0.9797, 0.776], ["O", 0.1002, 0.7876, 0.5986]]}, "definitions": "The barrier for holes is the channel's valence edge less the insulator's, and that for electrons is the insulator's conduction edge less the channel's. By our own rule, the glass's valence edge passes over one filled level for every 20 anions, which in oxides usually puts it 0.2 to 0.7 eV under the highest, and with nitrogen can put it further. Its conduction edge passes over up to as many empty levels that are spread over fewer than ten atoms.", "run_times": ["r²SCAN and HSE06 on the channel's crystal in our DFT code (8 atoms): 40 s on 16 vCPUs (AMD EPYC).", "melt, quench and vibrations of the glass with PET-MAD, 6 runs (110 atoms): 2,255 to 2,352 s each on 4 vCPUs (AMD EPYC).", "r²SCAN relaxation of the glass in our DFT code, 6 runs (110 atoms): 158 to 882 s each on 16 vCPUs (AMD EPYC, Intel Xeon).", "levels of the glass in our DFT code, once with HSE06 and twice with dielectric-dependent PBE0, 6 runs (110 atoms): 280 to 1,529 s each on 16 vCPUs (AMD EPYC, Intel Xeon).", "melt and quench of the insulator on the channel with PET-MAD, 10 runs (229 atoms): 613 to 1,664 s each on 16 vCPUs (AMD EPYC, Intel Xeon).", "r²SCAN relaxation of the stack in our DFT code, 10 runs (229 atoms): 154 to 571 s each on 16 vCPUs (AMD EPYC, Intel Xeon)."]}